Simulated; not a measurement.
{"formula": "KCrP2O5S2", "space_group": "C2", "property": "refractive index and optical absorption", "method": {"name": "r²SCAN by independent particles, moved to HSE06's gap, without excitons, local fields, phonons or spin–orbit coupling", "program": "dft", "known_error": "We have no test on magnets, and in our tests on 54 other crystals with direct gaps over 1.2 eV, it missed the refractive index measured below the gap by 3% on average."}, "notes": ["In a magnet one shift for all transitions is crude, and those within an ion's own shell, which colour many such crystals, are missing.", "The onsets share the error of HSE06's gap. In our tests on 44 magnetic insulators of 3d metals, HSE06 missed the measured gap, mostly an edge of absorption, by 0.7 eV on average, and was usually too wide.", "Coordinates of k are in the reciprocal axes of the conventional cell.", "The remaining notes are on the crystal's structure and ground state.", "r²SCAN can choose the wrong magnetic order, or give one to a crystal that really has none."], "caution": "The crystal's structure or ground state is in some doubt; see the notes after the results.", "structure": {"cell": {"a": 7.349, "b": 8.786, "c": 6.448, "beta": 79.52}, "sites": [["K", "2a", 0, 0, 0], ["Cr", "2b", 0, 0.2697, 0.5], ["P", "4c", 0.1783, 0.5931, 0.5705], ["O", "2b", 0, 0.6708, 0.5], ["O", "4c", 0.1274, 0.4308, 0.6344], ["O", "4c", 0.1572, 0.112, 0.6103], ["S", "4c", 0.2518, 0.2252, 0.2005]], "relaxed_in": "r²SCAN", "starting_structure": "a calculated one from the Open Quantum Materials Database"}, "values": {"refractive_index_at_long_wavelengths": 1.75, "electronic_permittivity": 3.05, "refractive_index_at_589_nm": 1.78, "refractive_index_at_589_nm_by_polarisation": {"at 35° from c": 1.73, "along b": 1.75, "at 45° from a": 1.87}, "birefringence_at_long_wavelengths": 0.112, "birefringence_at_589_nm": 0.143, "abbe_number": 26, "onset_of_direct_absorption_at_1_per_μm_eV": 3.83, "onset_above_band_gap_eV": 0.01, "onset_of_direct_absorption_at_10_per_μm_eV": 4.72, "direct_absorption_at_589_nm_per_μm": 0, "efficiency_of_an_ideal_solar_cell_0.5_μm_thick_by_direct_absorption_percent": 0.2}, "ground_state": {"method": "r²SCAN", "program": "dft", "energy_above_hull_meV_per_atom": 43, "magnetic_order": "ferromagnetic", "kind_of_order_is_decided_in_this_method": false}, "notes_on_the_results": {"notes": ["Every transition is moved up by 1.29 eV, which makes the least direct gap 3.83 eV, as in HSE06. That is also its band gap, to within 0.02 eV.", "The transition across r²SCAN's least direct gap, at a point near k = (0.58, 0, −0.4), is weak: its Kane energy 2|p|²/m is 0.15 eV, as a mean over polarisations. The first transition at that point whose mean Kane energy is 1 eV or more lies 0.92 eV higher.", "Some polarisation reaches 1 per μm at 3.83 eV, and at 4.58 eV all of them do, a spread of 0.75 eV. The first polarisation lies at 50° from c and the last at 18° from c, 67° apart. In between, the strongest absorption falls back to 1.5 per μm, at 4.48 eV.", "Up to 11 eV, the mean ε₂, smoothed by 0.1 eV, has 6 peaks, of which the lowest in energy and the most prominent are 0.55 at 4.1 eV, 1.7 at 4.9 eV, 1.9 at 5.9 eV and 1.8 at 6.8 eV.", "The remaining notes are on the crystal's structure and ground state.", "The crystal's relaxation moved far from the starting structure.", "The magnetic order is undecided, since the lowest states are too close to rank with confidence.", "The gap depends on the order: in r²SCAN and on the same k-points, another state, with opposed spins and no net moment, has a gap that is 0.15 eV wider.", "Without a U, the gap in r²SCAN of a compound with moments on an open d shell can be several times too narrow."]}, "run_times": {"this_property": ["HSE06 single point with band energies (11 atoms, 42 k-points, bands at 6 k-points, spin-polarised): 52 s on 16 vCPUs (Intel Xeon).", "r²SCAN single point with independent-particle optics (11 atoms, 200 k-points, 100-point k-mesh for the optics, 85 bands, k·p interpolation between the k-points, spin-polarised): 21 s on 16 vCPUs (AMD EPYC).", "r²SCAN single point with independent-particle optics (11 atoms, 200 k-points, 1 k-point for the optics, 25 empty bands, spin-polarised): 27 s on 16 vCPUs (AMD EPYC).", "Together these used 27 vCPU-minutes."]}}